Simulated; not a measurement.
{"formula": "Li2Ba2Pb7(P4O13)2(P2O7)2", "space_group": "P-1", "property": "refractive index and optical absorption", "method": {"name": "r²SCAN by independent particles, moved to HSE06's gap, without excitons, local fields, phonons or spin–orbit coupling", "program": "dft", "known_error": "In our tests on 54 crystals with direct gaps over 1.2 eV, it missed the refractive index measured below the gap by 3% on average, while Abbe numbers were about a quarter too high, and absorption near the edge was often only half the measured."}, "notes": ["If p, d or f levels of Pb form a band edge, spin–orbit coupling mixes them, which can brighten a weak or forbidden transition, though not one that parity forbids, and can shrink the spread between polarisations.", "The onsets share the error of HSE06's gap. In our tests on 56 compounds of Tl, Pb or Bi, HSE06 without spin–orbit coupling missed the measured gap by 0.5 eV on average, and was usually too wide.", "Coordinates of k are in the reciprocal axes of the conventional cell.", "The remaining notes are on the crystal's structure and ground state.", "The gap in r²SCAN is typically 20 to 30% too narrow, by our tests.", "With spin–orbit coupling a gap in r²SCAN is usually too narrow, so it needn't be nearer the real one than the gap without."], "caution": "Some of these results are doubtful; see the notes after them.", "structure": {"cell": {"a": 7.452, "b": 7.808, "c": 15.532, "alpha": 80.38, "beta": 85.29, "gamma": 79.17}, "sites": [["Li", "2i", 0.0001, 0.4911, 0.3102], ["Ba", "2i", 0.1673, 0.0011, 0.2489], ["Pb", "1a", 0, 0, 0], ["Pb", "2i", 0.2364, 0.6394, 0.4963], ["Pb", "2i", 0.3906, 0.3079, 0.003], ["Pb", "2i", 0.4073, 0.6817, 0.7538], ["P", "2i", 0.0292, 0.5996, 0.8777], ["P", "2i", 0.1851, 0.0464, 0.5864], ["P", "2i", 0.2124, 0.6351, 0.1479], ["P", "2i", 0.2811, 0.2689, 0.4239], ["P", "2i", 0.3286, 0.0378, 0.8412], ["P", "2i", 0.3869, 0.2642, 0.6728], ["O", "2i", 0.0044, 0.1593, 0.603], ["O", "2i", 0.0342, 0.6524, 0.7792], ["O", "2i", 0.0492, 0.5829, 0.0987], ["O", "2i", 0.0964, 0.3914, 0.4261], ["O", "2i", 0.1042, 0.2615, 0.0775], ["O", "2i", 0.1503, 0.6407, 0.2419], ["O", "2i", 0.1628, 0.9741, 0.8176], ["O", "2i", 0.1969, 0.8518, 0.6131], ["O", "2i", 0.2196, 0.558, 0.9133], ["O", "2i", 0.2371, 0.8161, 0.0988], ["O", "2i", 0.2564, 0.082, 0.4872], ["O", "2i", 0.2551, 0.4302, 0.6452], ["O", "2i", 0.306, 0.0886, 0.9323], ["O", "2i", 0.3353, 0.2114, 0.3355], ["O", "2i", 0.3379, 0.0974, 0.6394], ["O", "2i", 0.3529, 0.2195, 0.7772], ["O", "2i", 0.3811, 0.4945, 0.1327], ["O", "2i", 0.4138, 0.7402, 0.3469], ["O", "2i", 0.4255, 0.3427, 0.4623], ["O", "2i", 0.4972, 0.0965, 0.172]], "relaxed_in": "r²SCAN", "starting_structure": "a measured one from the Crystallography Open Database"}, "values": {"refractive_index_at_long_wavelengths": 1.78, "electronic_permittivity": 3.18, "refractive_index_at_589_nm": 1.81, "refractive_index_at_589_nm_by_polarisation": {"at 37° from c": 1.8, "at 38° from b": 1.81, "at 49° from a": 1.82}, "birefringence_at_long_wavelengths": 0.015, "birefringence_at_589_nm": 0.016, "abbe_number": 44, "onset_of_direct_absorption_at_1_per_μm_eV": 5.56, "onset_above_band_gap_eV": 0.11, "onset_of_direct_absorption_at_10_per_μm_eV": 6.19, "direct_absorption_at_589_nm_per_μm": 0, "efficiency_of_an_ideal_solar_cell_0.5_μm_thick_by_direct_absorption_percent": 0.0}, "ground_state": {"method": "r²SCAN", "program": "dft", "energy_above_hull_meV_per_atom": 0, "magnetic_order": "none"}, "notes_on_the_results": {"notes": ["Every transition is moved up by 0.86 eV, which makes the least direct gap 5.45 eV, as in HSE06. That is also its band gap.", "The transition across r²SCAN's least direct gap, at the zone-boundary point k = (0.5, 0.5, 0.5), is forbidden or nearly so: its Kane energy 2|p|²/m is under 0.01 eV. The first transition at that point whose mean Kane energy is 1 eV or more lies 1.17 eV higher.", "Some polarisation reaches 1 per μm at 5.51 eV, and at 5.77 eV all of them do, a spread of 0.27 eV. The first polarisation lies at 52° from c and the last at 47° from a, 46° apart.", "Up to 12 eV, the mean ε₂, smoothed by 0.1 eV, has a peak of 3.9 at 7.9 eV.", "Spin–orbit coupling, which is left out, narrows the least direct gap by 0.45 eV, and may move the onsets by as much.", "The remaining notes are on the crystal's structure and ground state.", "The ground state's band edges weren't searched for again with spin–orbit coupling, so its gap with that may be too wide."]}, "run_times": {"this_property": ["HSE06 single point with band energies (63 atoms, 9 k-points, bands at 7 k-points): 55 s on 32 vCPUs (AMD EPYC).", "r²SCAN single point with independent-particle optics (63 atoms, 24 k-points, 12-point k-mesh for the optics, 409 bands, k·p interpolation between the k-points): 94 s on 16 vCPUs (Intel Xeon).", "r²SCAN single point with independent-particle optics (63 atoms, 24 k-points, 1 k-point for the optics, 127 empty bands): 55 s on 16 vCPUs (Intel Xeon).", "Together these used 69 vCPU-minutes."]}}